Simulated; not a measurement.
{"formula": "Sr2Ga3Al5", "space_group": "P-4m2", "property": "Bader charges", "method": {"name": "r²SCAN, with Bader's analysis of the density", "program": "our DFT code", "known_error": "In our tests on over 100 crystals, our DFT code's and VASP's mean charges of an element differed by 0.01 e in the median, and by about 0.3 e at most, in perchlorates, where our DFT code's match a calculation with all the electrons."}, "notes": ["Sites are numbered by element in the order of the structure's list, and are given only where an element's atoms differ by 0.05 e or more.", "A Bader charge is not an oxidation state: in a salt it's usually smaller, and in an alloy it also counts how the atoms share the space.", "Our own script averages the atoms' charges, and gives any maximum of the density on a bond between two like atoms of a non-metal or metalloid to those atoms.", "Electrons between the atoms, as in an electride, count as an atom's unless the density has a maximum there."], "values": {"mean_charges_e": {"Sr": 1.35, "Ga": -1.03, "Al": 0.08}, "charges_of_unlike_sites_e": {"Ga1": -0.27, "Ga2": -1.41, "Al1": 0.9, "Al2": -0.1, "Al3": -0.08, "Al4": -0.16}, "mean_basin_volumes_Å3": {"Sr": 19.4, "Ga": 25.6, "Al": 19.9}}, "structure": {"cell": {"a": 4.419, "c": 11.007}, "sites": [["Sr", "2g", 0, 0.5, 0.2451], ["Ga", "1a", 0, 0, 0], ["Ga", "2g", 0, 0.5, 0.8691], ["Al", "1b", 0.5, 0.5, 0], ["Al", "1c", 0.5, 0.5, 0.5], ["Al", "1d", 0, 0, 0.5], ["Al", "2g", 0, 0.5, 0.6369]], "relaxed_in": "r²SCAN", "starting_structure": "a calculated one from the Alexandria database"}, "ground_state": {"method": "r²SCAN", "program": "our DFT code", "energy_above_hull_meV_per_atom": 34, "magnetic_order": "none"}, "notes_on_the_results": {"notes": ["The remaining notes are on the crystal's structure and ground state.", "Another structure of this formula, one from Alexandria in space group Ibam, lies 22 meV per atom below the crystal."]}, "run_times": {"this_property": ["Our DFT code, r²SCAN single point with Bader charges (10 atoms, 384 k-points): 29 s on 4 vCPUs (Intel Xeon)."]}}